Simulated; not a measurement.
{"formula": "Sr4N2ClF", "space_group": "R-3m", "property": "effective masses", "method": {"name": "r²SCAN without spin–orbit coupling or phonons, as the bare bands' conductivity masses, averaged over each edge's carriers at 300 K", "program": "The DFT code and BoltzTraP2 26.3.1", "known_error": "We have no test on bands as narrow as its holes', whose masses depend strongly on the functional, and whose real carriers often hop as small polarons, while in our tests the electrons' masses of 12 semiconductors were 8% off HSE06's."}, "notes": ["A carrier's mass is the harmonic mean over directions.", "The distance to the next band is the least at one k-point, among the states within 0.1 eV of the edge.", "Values are capped at 50 mₑ. A heavier mass is only rough, and the interpolation's noise can make it far too light.", "Coordinates of k are in the reciprocal axes of the conventional cell.", "The remaining notes are on the crystal's structure and ground state.", "The gap in r²SCAN is typically 20 to 30% too narrow, by our tests."], "structure": {"cell": {"a": 3.831, "c": 39.414}, "sites": [["Sr", "6c", 0, 0, 0.1244], ["Sr", "6c", 0, 0, 0.3891], ["N", "6c", 0, 0, 0.2433], ["Cl", "3a", 0, 0, 0], ["F", "3b", 0, 0, 0.5]], "relaxed_in": "r²SCAN", "starting_structure": "a calculated one, made by putting other elements into a structure from the Materials Project or the Crystallography Open Database and relaxing it with the learned potential PET-OMat"}, "values": {"electron_mass_mₑ": 0.43, "electron_masses_by_direction_mₑ": {"in the ab plane": 0.42, "along c": 0.47}, "electron_density_of_states_mass_mₑ": 0.43, "effective_density_of_conduction_states_at_300_K_per_cm3": 7.1e+18, "conduction_bottom_at": "Γ", "distance_to_the_next_conduction_band_eV": 1.21, "hole_mass_mₑ": 9.9, "hole_masses_by_direction_mₑ": {"in the ab plane": 6.9, "along c": "over 50"}, "hole_density_of_states_mass_mₑ": 20, "effective_density_of_valence_states_at_300_K_per_cm3": 2.3e+21, "valence_top_at": "zone-boundary point k = (0, 0.5, 1)", "distance_to_the_next_valence_band_eV": 0.0}, "ground_state": {"method": "r²SCAN", "program": "dft", "energy_above_hull_meV_per_atom": 4, "magnetic_order": "none"}, "notes_on_the_results": {"notes": ["Holes, whose edge lies at the zone-boundary point k = (0, 0.5, 1): 6.90 mₑ in the ab plane and 78 along c, with a harmonic mean of 9.92. Their density-of-states mass, with all bands and valleys, is 20.2 mₑ. At the edge's own wavevector, the next band lies 0.03 eV lower. Among the states within 0.1 eV of the edge, that vertical distance falls to zero."]}, "run_times": {"this_property": ["r²SCAN single point with band energies, 2 runs (8 atoms, 64 k-points): 8 s (bands at 1 k-point) and 11 s (bands at 49 k-points) on 4 vCPUs (Intel Xeon).", "r²SCAN single point with band energies, 4 runs (8 atoms, 64 k-points): from 5 s (bands at 221 k-points) to 10 s (bands at 320 k-points) on 16 vCPUs (Intel Xeon), summing to 31 s.", "BoltzTraP2, band interpolation and Boltzmann transport (8 atoms, 7 bands, 447 irreducible k-points): 12 s on 4 vCPUs (AMD EPYC).", "Together these used 10 vCPU-minutes."]}}